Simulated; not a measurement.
{"formula": "MgHf2Ga9", "space_group": "P4/mmm", "property": "relaxed structure and formation energy", "method": {"name": "r²SCAN", "program": "dft", "known_error": "On alloys and other crystals with few anions or none in our tests, it missed measured formation enthalpies by 0.05 eV per atom and volumes by 1.5% on average. Its competing phases and elements may have used any of our builds. Put on one zero, their energies agreed within 0.13 meV per atom in nine of ten, but about one magnetic run in fifty ended in another state."}, "notes": ["A learned potential took the relaxation's first steps, and DFT finished it. No distortion of lower symmetry was looked for, except any that an order of spins or orbitals brings, so the crystal may be unstable against one.", "The values with spin–orbit coupling rest on a further run, with no atom moved. All the others leave it out.", "The hull is built from a list of measured and predicted phases of these elements, in the same method. Most of those were relaxed by a learned potential and then loosely by DFT, which in a few left the potential's cell as it was.", "In our tests the cohesive energies of 22 transition metals missed by 0.4 eV per atom on average, and a compound carries its elements' errors in proportion.", "The states at the Fermi level are averaged over about 0.1 eV.", "A label such as Ga1 counts that element's sites, in the structure's order.", "The formation energy is relative to hcp Mg, hcp Hf and α-Ga.", "Our list of phases has no other structure of this formula, so none was compared."], "structure": {"cell": {"a": 4.056, "c": 12.419}, "sites": [["Mg", "1a", 0, 0, 0], ["Hf", "2g", 0, 0, 0.339], ["Ga", "1c", 0.5, 0.5, 0], ["Ga", "2e", 0, 0.5, 0.5], ["Ga", "2h", 0.5, 0.5, 0.3334], ["Ga", "4i", 0, 0.5, 0.1667]], "relaxed_in": "r²SCAN", "before_relaxation": {"source": "a calculated one from the Alexandria database", "space_group": "P4/mmm", "cell": {"a": 4.1, "c": 12.668}, "sites": [["Mg", "1a", 0, 0, 0], ["Hf", "2g", 0, 0, 0.3415], ["Ga", "1c", 0.5, 0.5, 0], ["Ga", "2e", 0, 0.5, 0.5], ["Ga", "2h", 0.5, 0.5, 0.3322], ["Ga", "4i", 0, 0.5, 0.1688]]}}, "values": {"formation_energy_eV_per_atom": -0.242, "energy_above_hull_meV_per_atom": 73, "cohesive_energy_eV_per_atom": 3.57, "band_gap_eV": 0.0, "states_at_fermi_level_per_eV_per_atom": 0.39, "unenhanced_sommerfeld_coefficient_mJ_per_K2_per_mol_of_atoms": 0.91, "density_g_per_cm3": 8.2, "volume_Å3_per_atom": 17.02, "magnetic_order": "none", "formation_energy_with_spin_orbit_eV_per_atom": -0.24, "band_gap_with_spin_orbit_eV": 0.0, "states_at_fermi_level_with_spin_orbit_per_eV_per_atom": 0.39, "dimensions_of_bonding": 3, "is_polar": false, "nearest_neighbours_Å": {"Hf–Ga": 2.85, "Ga–Ga": 2.87, "Mg–Ga": 2.87}, "neighbours": {"Mg": "12 Ga (4 at 2.87 and 8 at 2.90 Å) [cuboctahedron]", "Hf": "12 Ga (4 at 2.85, 4 at 2.87 and 4 at 2.95 Å) [cuboctahedron]", "Ga1": "4 Mg at 2.87 Å and 8 Ga at 2.90 Å [cuboctahedron]", "Ga2": "4 Hf at 2.85 Å and 8 Ga (4 at 2.87 and 4 at 2.90 Å) [cuboctahedron]", "Ga3": "4 Hf at 2.87 Å and 8 Ga at 2.90 Å [cuboctahedron]", "Ga4": "8 Ga (4 at 2.87 and 4 at 2.90 Å), 2 Mg at 2.90 Å and 2 Hf at 2.95 Å [cuboctahedron]"}, "shortest_distances_of_other_pairs_Å": {"Hf–Hf": 4.0}, "lowest_mixture_of_other_formulas": [{"formula": "HfGa3", "space_group": "I4/mmm", "share_of_atoms": 0.667, "formation_energy_eV_per_atom": -0.412, "structure_is_from": "the Materials Project"}, {"formula": "Mg2Ga5", "space_group": "I4/mmm", "share_of_atoms": 0.292, "formation_energy_eV_per_atom": -0.137, "structure_is_from": "the Materials Project"}, {"formula": "Ga", "share_of_atoms": 0.042}], "energy_above_that_mixture_meV_per_atom": 73}, "notes_on_the_results": {"notes": ["No lower state came from starting with parallel or opposed spins."]}, "run_times": {"relaxation_and_ground_state": ["The learned potential PET-MAD, first guess at the structure, which DFT may not use (12 atoms): 15 s on 4 vCPUs (AMD EPYC).", "r²SCAN single point, 6 runs (12 atoms): from 9 s (144 k-points, light settings) to 25 s (144 k-points, spin-polarised, light settings) on 4 vCPUs (AMD EPYC), summing to 1.7 min.", "r²SCAN single point, 4 runs (24 atoms, 72 k-points, spin-polarised, light settings): 9 to 13 s each on 16 vCPUs (AMD EPYC), summing to 46 s.", "r²SCAN relaxation, 2 runs (12 atoms, 4 steps): 8 s (243 k-points) and 11 s (432 k-points) on 16 vCPUs (AMD EPYC).", "r²SCAN single point with band energies (12 atoms, 256 k-points, bands at 134 k-points): 13 s on 16 vCPUs (AMD EPYC).", "r²SCAN single point with density of states (12 atoms, 147 k-points, 1,176-point k-mesh for the density of states): 12 s on 16 vCPUs (AMD EPYC).", "r²SCAN+SOC single point with density of states (12 atoms, 147 k-points, 1,176-point k-mesh for the density of states): 31 s on 16 vCPUs (AMD EPYC).", "Together these used 40 vCPU-minutes."]}}